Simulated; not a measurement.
{"formula": "Ba3ThSe7", "space_group": "Imm2", "property": "band gap", "method": {"name": "HSE06, without phonons or spin–orbit coupling, but for the values that name the coupling", "program": "dft", "known_error": "In our tests on 150 semiconductors to which it gave 1 to 4 eV, HSE06 missed the measured gap by 0.3 eV on average, and was up to about 1 eV too narrow in ionic ones."}, "notes": ["HSE06's band edges were sought on its k-mesh, at points where the ground state's bands lie at or near their edges, and where its own levels pointed to a narrower gap. So a place that symmetry doesn't fix is usually taken from those bands, and is only rough.", "The change that spin–orbit coupling makes to the gap is from HSE06 made self-consistent with it.", "Coordinates of k are in the reciprocal axes of the conventional cell."], "structure": {"cell": {"a": 5.825, "b": 12.484, "c": 9.534}, "sites": [["Ba", "2a", 0, 0, 0], ["Ba", "4d", 0, 0.2605, 0.2917], ["Th", "2b", 0, 0.5, 0.9072], ["Se", "2a", 0, 0, 0.3493], ["Se", "4c", 0.2955, 0, 0.699], ["Se", "4d", 0, 0.2664, 0.9479], ["Se", "4d", 0, 0.4046, 0.6113]], "relaxed_in": "r²SCAN+rVV10", "starting_structure": "a calculated one from the Materials Project"}, "values": {"band_gap_eV": 1.76, "gap_type": "indirect, but nearly direct", "valence_top_at": "near k = (0.51, 0, 0)", "conduction_bottom_at": "zone-boundary point k = (0.5, 0.5, 0)", "least_direct_gap_eV": 1.78, "least_direct_gap_at": "near k = (0.51, 0, 0)", "band_gap_with_spin_orbit_eV": 1.72, "least_direct_gap_with_spin_orbit_eV": 1.74}, "ground_state": {"method": "r²SCAN+rVV10", "program": "dft", "energy_above_hull_meV_per_atom": 0, "band_gap_eV": 1.18, "band_gap_with_spin_orbit_eV": 1.14, "magnetic_order": "none"}, "notes_on_the_results": {"notes": ["At their nearest, the two edges' k-points lie 0.25 Å⁻¹ apart."]}, "run_times": {"this_property": ["HSE06 single point with band energies, 2 runs (11 atoms): 29 s (16 k-points, bands at 1 k-point) and 56 s (45 k-points, bands at 8 k-points) on 16 vCPUs (AMD EPYC).", "HSE06+SOC single point with band energies (11 atoms, 16 k-points, bands at 1 k-point): 2.9 min on 32 vCPUs (AMD EPYC).", "Together these used 1.9 vCPU-hours."]}}